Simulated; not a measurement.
{"formula": "PdIrTe3", "space_group": "Cmc2_1", "property": "relaxed structure and formation energy", "method": {"name": "r²SCAN", "program": "our DFT code", "known_error": "On compounds other than oxides and halides in our tests, it missed measured formation enthalpies by 0.06 eV per atom and volumes by 1.6% on average. Its competing phases and elements may have used any of our builds. Put on one zero, their energies agreed within 0.13 meV per atom in nine of ten, but about one magnetic run in fifty ended in another state."}, "notes": ["A learned potential took the relaxation's first steps, and DFT finished it. No distortion of lower symmetry was looked for, except any that an order of spins or orbitals brings, so the crystal may be unstable against one.", "The values with spin–orbit coupling rest on a further run, with no atom moved. All the others leave it out. In our tests on six compounds, our DFT code and VASP differed by 0.01 eV per atom on average in the coupling's effect on the formation energy.", "The hull is built from a list of measured and predicted phases of these elements, in the same method. Most of those were relaxed by a learned potential and then loosely by DFT, which in a few left the potential's cell as it was.", "In our tests the cohesive energies of 22 transition metals missed by 0.4 eV per atom on average, and a compound carries its elements' errors in proportion.", "The states at the Fermi level are averaged over about 0.1 eV.", "A label such as Te1 counts that element's sites, in the structure's order.", "The formation energy is relative to fcc Pd (ferromagnetic in r²SCAN, unlike the real metal; the moments lower that metal by about 10 meV per Pd atom), fcc Ir and trigonal Te.", "Our list of phases has no other structure of this formula, so none was compared."], "values": {"formation_energy_eV_per_atom": -0.316, "energy_above_hull_meV_per_atom": 42, "cohesive_energy_eV_per_atom": 3.92, "band_gap_eV": 0.0, "states_at_fermi_level_per_eV_per_atom": 0.65, "unenhanced_sommerfeld_coefficient_mJ_per_K2_per_mol_of_atoms": 1.54, "density_g_per_cm3": 9.65, "volume_Å3_per_atom": 23.46, "magnetic_order": "none", "formation_energy_with_spin_orbit_eV_per_atom": -0.3, "band_gap_with_spin_orbit_eV": 0.0, "states_at_fermi_level_with_spin_orbit_per_eV_per_atom": 0.65, "dimensions_of_bonding": 3, "is_polar": true, "nearest_neighbours_Å": {"Ir–Te": 2.65, "Pd–Te": 2.69}, "neighbours": {"Pd": "6 Te (5 at 2.69 to 2.78 and 1 at 3.41 Å) and 2 Pd at 2.86 Å", "Ir": "6 Te at 2.65 to 2.71 Å [IrTe₆ octahedron, angles 82 to 99°]", "Te1": "2 Ir at 2.67 Å, 2 Pd at 2.69 and 3.41 Å and 1 Te at 3.02 Å", "Te2": "3 Ir (1 at 2.65 and 2 at 2.68 Å) and 1 Te at 3.02 Å", "Te3": "1 Ir at 2.71 Å and 4 Pd (2 at 2.73 and 2 at 2.78 Å)"}, "lowest_mixture_of_other_formulas": [{"formula": "IrTe2", "space_group": "Pnma", "share_of_atoms": 0.45, "formation_energy_eV_per_atom": -0.346, "structure_is_from": "the Materials Project"}, {"formula": "PdIrTe4", "space_group": "P2/m", "share_of_atoms": 0.3, "formation_energy_eV_per_atom": -0.343, "structure_is_by_analogy": true}, {"formula": "Pd3Te2", "space_group": "R32", "share_of_atoms": 0.25, "formation_energy_eV_per_atom": -0.398, "structure_is_from": "OQMD"}], "energy_above_that_mixture_meV_per_atom": 42}, "structure": {"cell": {"a": 4.052, "b": 21.007, "c": 5.511}, "sites": [["Pd", "4a", 0, 0.0184, 0], ["Ir", "4a", 0, 0.3249, 0.0086], ["Te", "4a", 0, 0.1294, 0.2441], ["Te", "4a", 0, 0.2119, 0.7956], ["Te", "4a", 0, 0.444, 0.1996]], "relaxed_in": "r²SCAN", "before_relaxation": {"source": "a calculated one from the Alexandria database", "space_group": "Cmc2_1", "cell": {"a": 4.096, "b": 21.067, "c": 5.524}, "sites": [["Pd", "4a", 0, 0.0183, 0], ["Ir", "4a", 0, 0.325, 0.0101], ["Te", "4a", 0, 0.1288, 0.2476], ["Te", "4a", 0, 0.2117, 0.7962], ["Te", "4a", 0, 0.4441, 0.2009]]}}, "notes_on_the_results": {"notes": ["Through its 6 Te, Pd shares faces with 2 Pd, edges with 2 Pd and 2 Ir, and corners with 4 Pd (Pd–Te–Pd 128°) and 4 Ir. Through its 6 Te, Ir shares edges with 2 Pd and 2 Ir, and corners with 4 Pd and 4 Ir (Ir–Te–Ir 121°).", "The IrTe₂ in the mixture lies 37 meV per atom below a measured form, which is in space group P-3m1 (COD 9009106).", "No lower state came from starting with parallel or opposed spins."]}, "run_times": {"relaxation_and_ground_state": ["The learned potential PET-MAD, first guess at the structure, which DFT may not use (10 atoms): 9 s on 4 vCPUs (AMD EPYC).", "Our DFT code, r²SCAN single point, 9 runs (10 atoms): from 22 s (200 k-points, light settings) to 51 s (384 k-points) on 4 vCPUs (AMD EPYC), summing to 5.3 min.", "Our DFT code, r²SCAN single point, 5 runs (spin-polarised, light settings): from 19 s (10 atoms, 189 k-points) to 66 s (20 atoms, 100 k-points) on 16 vCPUs (AMD EPYC), summing to 3.1 min.", "Our DFT code, r²SCAN relaxation (10 atoms, 189 k-points, 6 steps): 20 s on 16 vCPUs (AMD EPYC).", "Our DFT code, r²SCAN single point with band energies (10 atoms, 200 k-points, bands at 186 k-points): 20 s on 16 vCPUs (AMD EPYC).", "Our DFT code, r²SCAN single point with density of states (10 atoms, 100 k-points, 800-point k-mesh for the density of states): 17 s on 16 vCPUs (AMD EPYC).", "Our DFT code, r²SCAN+SOC single point with density of states (10 atoms, 100 k-points, 800-point k-mesh for the density of states): 60 s on 16 vCPUs (AMD EPYC).", "Together these used 1.7 vCPU-hours."]}}